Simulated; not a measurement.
{"formula": "AgCd2PuO6", "space_group": "R3", "property": "magnetic ground state among collinear orders", "method": {"name": "r²SCAN", "program": "dft", "known_error": "On compounds of Ce, Yb and the actinides in our tests, it told rightly whether a magnet has a net moment or is an antiferromagnet in 29 of 41, and gave moments to 30 of 43 that have no magnetic order."}, "notes": ["The moments are spins alone, and a site's is that within a sphere whose radius is about 0.4 of its atom's shortest bond.", "A label such as O1 counts that element's sites, in the structure's order.", "The values with spin–orbit coupling rest on a further run, with no atom moved and the spins started along c. All the others leave it out. A small change in an actinide's spin doesn't show that the coupling matters little.", "A partly filled 5f shell has several states in r²SCAN, and a calculation can end in one that is up to 0.1 eV per atom above the lowest, with another gap and another ranking of the magnetic orders.", "The moments on plutonium are the spins alone, without the orbital moment, which opposes the spin and is usually as large or larger. The real moments on plutonium, and their order, may be quite different, or they may vanish.", "r²SCAN puts the filled 5f levels of plutonium too high and the empty ones too low, so the real gap may be much wider than r²SCAN's, as it was by 1.5 to 2 eV in our tests of three dioxides."], "caution": "Some of these results are doubtful; see the notes after them.", "structure": {"cell": {"a": 5.673, "c": 15.059}, "sites": [["Ag", "3a", 0, 0, 0], ["Cd", "3a", 0, 0, 0.2089], ["Cd", "3a", 0, 0, 0.7223], ["Pu", "3a", 0, 0, 0.5119], ["O", "9b", 0.007, 0.7239, 0.595], ["O", "9b", 0.0436, 0.3525, 0.1064]], "relaxed_in": "r²SCAN", "starting_structure": "a calculated one from the Alexandria database"}, "values": {"magnetic_order": "antiferromagnetic", "kind_of_order_is_decided_in_this_method": true, "net_moment_μB_per_formula_unit": 0.0, "site_moments_μB": {"Pu": [1.31, -1.31], "O1": [0.08, -0.08], "O2": [0.07, -0.07]}, "with_spin_orbit": {"sizes_of_spin_moments_μB": {"Pu": 1.18}}, "without_it_on_the_same_k_points": {"sizes_of_spin_moments_μB": {"Pu": 1.31}}, "list_of_orders": [{"order": "the ground state's order (spins opposed in none of the Pu–Pu pairs at 5.67 Å and all at 5.99 Å)", "energy_meV_per_magnetic_atom": -3.6}, {"order": "spins opposed in 2/3 of the Pu–Pu pairs at 5.67 Å and 2/3 at 5.99 Å", "energy_meV_per_magnetic_atom": -2.5}, {"order": "spins opposed in 2/3 of the Pu–Pu pairs at 5.67 Å and 1/3 at 5.99 Å", "energy_meV_per_magnetic_atom": -2.2}, {"order": "parallel spins", "energy_meV_per_magnetic_atom": 0}]}, "ground_state": {"method": "r²SCAN", "program": "dft", "energy_above_hull_meV_per_atom": 56}, "notes_on_the_results": {"notes": ["By their coarse meshes of k-points, the list's energies can be several meV off.", "Spins are parallel out to 5.67 Å, and opposed in all of the Pu–Pu pairs at 5.99 Å and in all at 8.25 Å. The spins form alternating (001) layers, 5.0 Å apart.", "This is the lowest state found from five collinear starts. The list's distances and energies, per Pu, are from rougher runs with fewer k-points, on the structure relaxed from parallel spins. With the full k-points, and relaxed only where that promised a gain, this state lies 3.6 meV per Pu below parallel spins. Relaxing this order promised next to no gain, so its structure is the one to which the parallel start relaxed. The list leaves out the state without moments, which lies at +701."]}}